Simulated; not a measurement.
{"formula": "GdCo2B2C", "space_group": "I4/mmm", "property": "Bader charges", "method": {"name": "r²SCAN, with Bader's analysis of the density", "program": "our DFT code", "known_error": "In our tests on over 100 crystals, our DFT code's and VASP's mean charges of an element differed by 0.01 e in the median, and by about 0.3 e at most, in perchlorates, where our DFT code's match a calculation with all the electrons."}, "notes": ["A Bader charge is not an oxidation state: in a salt it's usually smaller, and in an alloy it also counts how the atoms share the space.", "Our own script averages the atoms' charges, and gives any maximum of the density on a bond between two like atoms of a non-metal or metalloid to those atoms.", "Electrons between the atoms, as in an electride, count as an atom's unless the density has a maximum there.", "The remaining notes are on the crystal's structure and ground state.", "r²SCAN puts the magnetic metals Cr, Fe and Co too low in energy beside many of their compounds, so one that has been made can seem unstable, most of all where that element is among its competing phases.", "r²SCAN can give a metal moments that are too large, or that the real one lacks, and can choose the wrong order."], "structure": {"cell": {"a": 3.534, "c": 10.455}, "sites": [["Gd", "2a", 0, 0, 0], ["Co", "4d", 0, 0.5, 0.25], ["B", "4e", 0, 0, 0.3562], ["C", "2b", 0, 0, 0.5]], "relaxed_in": "r²SCAN", "starting_structure": "a calculated one from the Materials Project"}, "values": {"mean_charges_e": {"Gd": 1.73, "Co": -0.02, "B": 0.35, "C": -2.39}, "mean_basin_volumes_Å3": {"Gd": 14.7, "Co": 11.8, "B": 6.8, "C": 13.4}}, "ground_state": {"method": "r²SCAN", "program": "our DFT code", "energy_above_hull_meV_per_atom": 41, "magnetic_order": "antiferromagnetic"}, "run_times": {"this_property": ["Our DFT code, r²SCAN single point with Bader charges (12 atoms, 726 k-points, spin-polarised): 54 s on 16 vCPUs (AMD EPYC)."]}}